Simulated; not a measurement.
{"what": "The least recoil energy that knocks HfCl₂ off a surface, as in sputtering and in the ion step of plasma atomic layer etching", "surface": "amorphous HfO₂ with 6.7 OH per nm², then modified (added HCl: 6 in the cell, or 5.0 per nm²)", "kick": "It's given to the group HfCl₂, led by its Hf, along the outward normal. All its atoms get the same velocity, whereas a real collision usually hits one. Of a recoil of the Hf alone, only 72% would be the motion of the group as a whole, so its threshold could be quite different.", "series": "Other records change the material, its ending, the modifier, its coverage, the kicked atoms or the angle.", "method": "Born–Oppenheimer molecular dynamics in plane-wave PAW DFT, with r²SCAN in VASP, a cutoff of 400 eV and no dipole correction. It has Γ alone, Gaussian smearing of 0.08 eV, whose free energy it follows, and the PAW files Cl, H, Hf_pv and O.", "search": "The kicked atoms are given one common velocity, and the rest start still, at 0 K. Velocity Verlet moves them on VASP's forces, with no thermostat and a time step that keeps each move under about 0.1 Å. As bonds stretch, the electrons are solved again from spin-polarised starts, and a lower state is taken. A trial near the threshold then goes back to about where that state became the lower. The energy that it still gains is added to the outward motion of the kicked atoms and their ligands. A trial ends once the leading atom has turned back, or has come clear, with whatever it carries, by 2.5 Å more than the covalent radii's sum and at least 4 Å, or by 0.8 Å less once it's over the whole slab and pulled by under 0.2 eV/Å. One that does neither in 1.6 ps or 700 steps, or that nears the slab's next image, counts as not leaving. One that is clear counts as leaving if it has energy to spare. That is its kinetic energy along the normal, less the binding that remains and the numerical drift of the total energy, of which a hot molecule, or one with atoms that weren't kicked, is charged only its rise's share. The binding comes from the slab and the fragment calculated apart, each neutral and as it stands. Kicks are tried until one that takes it off and one that doesn't lie within 6%. That assumes that a stronger kick never does less, which can fail where the atom runs into others or can take them with it. Where that seemed likely, a weaker kick was tried too.", "limits": "This is one site and one direction, and counts only the first flight. What leaves is taken to be neutral, and the electrons stay in their lowest state that was found. Their total spin is free to change, which a real flight may be too quick for, and would then cost more. There are no vibrations, which would spread the threshold, and no spin–orbit coupling, which would lower it for a heavy open-shell atom. It isn't the ion energy at which sputtering begins, since an ion passes on only part of its energy, and that has to be turned outwards.", "check_against_measurements": "Three thresholds in r²SCAN were checked against electron-beam damage. A threshold's largest part is the energy to free an atom, which was checked by 24 elements' cohesive energies, without zero-point or spin–orbit terms. In r²SCAN those are a mean of 0.36 eV (6%) off, and the differences between elements 0.51 eV (25%), of which 94% have the right sign. The three thresholds meet the marks that were set beforehand, and those differences miss theirs, of 20%. Neither check has a surface of this sort, so it's unchecked.", "slab": "Hf₂₈Cl₆H₂₀O₆₃, over 119 Å². The slab was cut from a glass that the learned potential PET-MAD-S 1.6 quenched from the melt, and that r²SCAN+rVV10 relaxed to zero stress. Its lower part is held, and carries three split water molecules. That potential placed the water, and annealed the slab, and r²SCAN+rVV10 then chose among several forms. Of the surface before its modification: This is one patch of 1.2 nm² of one glass, whose sites differ from each other and from other patches'. The modified layer is the lowest, in r²SCAN+rVV10 in our DFT code, of those that learned potentials proposed after 11,761 trial structures. A plasma leaves a layer that is less ordered, and often thicker. Its lattice is r²SCAN+rVV10's, from our DFT code. Its free atoms were relaxed in r²SCAN in VASP, to a largest force of 0.04 eV/Å.", "threshold_in_r²SCAN": {"eV": 6.94, "between_eV": [6.755, 7.127], "found": "as the middle of those two kicks, to within 2.7%", "the_Hf_leaves_just_above_it_as": "HfCl₃(OH)"}, "the_kicked_atoms": {"about": "In r²SCAN, before the kick. Bonds are judged by distance, up to 1.25 times the covalent radii's sum, but none is counted between a compound's cations, and only one for an H on a non-metal. Bader's charges scatter by about 0.1 e between like atoms.", "kicked_mass_Da": 249.4, "depth_of_the_Hf_under_the_highest_atom_Å": 1.85, "bonds_to_the_rest_Å": {"Hf–O": [2.01, 2.09, 2.11, 2.32], "Hf–Cl": [2.67]}, "bonds_within_the_group_Å": {"Hf–Cl": [2.48, 2.56]}, "Bader_charges_e": {"the_kicked_Hf": 2.56, "the_whole_group": 1.19, "mean_of_the_atoms_that_hold_it": {"Cl": -0.71, "O": -1.3}}, "the_slab's_gap_on_these_k_points_eV": 4.38}, "frozen_removal_energy": {"about": "The energy to take the kicked atoms far away with every atom frozen, theirs and the slab's, as single points on the r²SCAN structure. The slab and the free atoms are each neutral, and each the lowest that a few starting spins led to. The other methods start from r²SCAN's electronic states, and only rVV10 has long-range dispersion. Nothing relaxes, so it's more than a desorption energy.", "eV": {"r²SCAN": 16.0, "r²SCAN+rVV10": 16.49, "PBEsol": 15.82, "RPBE": 13.49, "HSE06": 15.96}, "the_methods": "agree that it costs energy", "spread_eV": 2.99, "spread_%_of_r²SCAN's": 18.7, "moments_in_r²SCAN_μB": {"free HfCl₂": 0, "the slab that is left": 2.0}}, "trials_in_r²SCAN": [{"kick_eV": 6.755, "outcome": "HfCl₃(OH) hadn't come clear when the time ran out, though any bonds to the slab were stretched far or broken", "after_fs": 1051, "steps_calculated": 701, "highest_rise_of_the_group's_centre_Å": 4.58, "drift_of_the_total_energy_%_of_the_kick": 19.2}, {"kick_eV": 7.127, "outcome": "HfCl₃(OH) leaves", "after_fs": 600, "steps_calculated": 400, "highest_rise_of_the_group's_centre_Å": 4.62, "binding_that_remains_eV": 0.16, "spare_eV": 0.15, "drift_of_the_total_energy_%_of_the_kick": 10.7}, {"kick_eV": 7.519, "outcome": "HfCl₃(OH) leaves", "after_fs": 492, "steps_calculated": 328, "highest_rise_of_the_group's_centre_Å": 4.56, "binding_that_remains_eV": 0.15, "spare_eV": 0.44, "drift_of_the_total_energy_%_of_the_kick": 7.9}, {"kick_eV": 8.178, "outcome": "HfCl₃(OH) leaves", "after_fs": 354, "steps_calculated": 237, "highest_rise_of_the_group's_centre_Å": 4.11, "kinetic_energy_along_the_normal_eV": 1.19, "binding_that_remains_eV": 0.12, "spare_eV": 0.99, "drift_of_the_total_energy_%_of_the_kick": 5.3}, {"kick_eV": 13.63, "outcome": "HfCl₃(OH) leaves", "after_fs": 239, "steps_calculated": 161, "highest_rise_of_the_group's_centre_Å": 5.07, "kinetic_energy_along_the_normal_eV": 5.29, "binding_that_remains_eV": 0.02, "spare_eV": 5.11, "drift_of_the_total_energy_%_of_the_kick": 3.4}, {"kick_eV": 22.71, "outcome": "HfCl₃(OH) leaves", "after_fs": 132, "steps_calculated": 90, "highest_rise_of_the_group's_centre_Å": 4.28, "kinetic_energy_along_the_normal_eV": 12.86, "binding_that_remains_eV": 0.04, "spare_eV": 12.63, "drift_of_the_total_energy_%_of_the_kick": 1.5}], "the_slowest_flight_that_left": {"about": "In r²SCAN, after the kick of 7.127 eV. The rise, the kinetic energy and the pull are along the normal, for the centre of mass of the kicked atoms with any ligands that hung on them, less any that have broken away. Their moment is that within the PAW spheres, which hold only part of it.", "columns": ["fs", "rise_Å", "kinetic_energy_eV", "the_cell's_potential_energy_eV", "pull_back_eV_per_Å", "moment_μB"], "rows": [[23.8, 0.53, 5.2, 1.45, 5.26, 0.0], [52.3, 1.02, 2.7, 3.25, 4.37, 0.0], [94.3, 1.51, 1.15, 4.65, 2.41, 0.0], [158.8, 2.01, 0.62, 5.11, -0.03, 0.0], [229.3, 2.51, 0.59, 5.12, 0.85, 0.0], [307.3, 3.01, 0.55, 4.82, 0.2, 0.0], [391.3, 3.51, 0.48, 5.07, -0.11, 0.0], [488.8, 4.01, 0.32, 5.4, -0.09, 0.0], [581.8, 4.5, 0.55, 5.6, -0.11, 0.0]], "hardest_pull_eV_per_Å": 5.35, "at_a_rise_of_Å": 0.64, "as_HfCl₃(OH)_comes_clear": {"angle_from_the_normal_deg": 42, "kinetic_energy_of_its_sideways_motion_eV": 0.33, "kinetic_energy_of_its_rotation_and_vibration_eV": 0.36, "kinetic_energy_of_the_slab_eV": 1.38, "largest_move_of_an_atom_of_the_slab_Å": 2.43}}, "tests_of_the_method": {"The frozen removal energy in r²SCAN on a shifted 2×2 mesh": {"eV": 16.0, "difference_eV": -0.01, "difference_%": 0.0}}, "structure": {"about": "In Å, with atoms counted from 0.", "cell": [[11.045, 0.0, 0.0], [-0.301, 10.819, 0.0], [0.0, 0.0, 27.1]], "symbols": ["O", "O", "O", "Hf", "Hf", "O", "O", "O", "Hf", "O", "Hf", "Hf", "O", "O", "O", "O", "O", "Hf", "O", "Hf", "Hf", "O", "O", "O", "O", "O", "O", "Hf", "O", "O", "Hf", "O", "Hf", "Hf", "O", "Hf", "O", "O", "O", "Hf", "O", "H", "H", "O", "H", "H", "O", "H", "H", "O", "Hf", "O", "O", "O", "O", "O", "Hf", "Hf", "O", "O", "Hf", "O", "O", "Hf", "O", "O", "O", "O", "Hf", "O", "Hf", "O", "Hf", "O", "O", "O", "O", "Hf", "O", "Hf", "O", "Hf", "Hf", "O", "O", "O", "O", "Hf", "O", "O", "O", "O", "Hf", "O", "O", "O", "O", "H", "H", "H", "H", "H", "Cl", "H", "Cl", "Cl", "H", "H", "H", "H", "H", "Cl", "H", "Cl", "H", "Cl", "H"], "positions": [[4.261, 1.958, 4.916], [9.528, 8.735, 4.066], [10.165, 4.413, 4.75], [1.026, 4.792, 4.981], [-0.088, 9.996, 4.558], [4.146, 7.474, 2.655], [6.901, 8.256, 4.61], [1.971, 3.436, 3.627], [3.057, 7.979, 4.209], [5.046, 4.194, 6.951], [2.333, 1.742, 4.914], [5.618, 2.347, 6.356], [9.872, 0.572, 5.287], [7.57, 2.533, 5.751], [1.544, 9.102, 3.87], [0.983, 5.385, 6.872], [2.018, 6.307, 4.3], [8.725, 8.243, 5.782], [9.403, 6.454, 6.39], [8.717, 4.309, 6.109], [5.617, 9.168, 6.042], [10.53, 9.066, 6.431], [4.279, 2.08, 8.061], [5.564, 0.263, 6.567], [1.72, 0.124, 5.932], [3.958, 7.954, 6.117], [6.887, 7.56, 6.973], [8.797, 1.012, 6.78], [7.66, 9.826, 6.836], [9.74, 2.813, 7.216], [-0.152, 6.857, 7.828], [7.726, 4.499, 7.956], [0.732, 10.249, 7.7], [0.517, 3.438, 7.92], [1.548, 3.061, 6.13], [6.206, 5.764, 7.69], [1.466, 8.172, 7.661], [6.846, 1.814, 8.203], [5.192, 9.052, 8.168], [3.387, 7.977, 8.179], [6.962, 5.309, 5.578], [6.879, 6.044, 4.958], [6.892, 8.544, 3.691], [1.034, 0.885, 3.479], [0.503, 1.544, 3.021], [2.618, 3.776, 3.006], [4.565, 9.685, 4.312], [4.377, 10.627, 4.22], [3.936, 6.808, 2.0], [4.181, 6.158, 8.349], [4.008, 3.931, 8.778], [9.381, 8.13, 8.778], [10.013, 0.2, 8.197], [10.293, 5.06, 8.583], [5.752, 4.398, 9.576], [2.804, 10.145, 8.549], [5.25, 0.339, 8.643], [7.346, 8.691, 8.783], [1.053, 1.496, 8.386], [3.816, 2.833, 10.591], [7.409, 3.213, 9.585], [-0.017, 3.142, 10.149], [0.392, 6.917, 9.985], [4.161, 5.07, 13.23], [6.8, 6.855, 9.483], [0.446, 9.898, 9.706], [4.372, 0.215, 10.52], [6.691, 10.471, 9.554], [10.704, 1.095, 9.905], [8.276, 4.69, 10.79], [10.233, 5.14, 10.549], [8.807, 1.799, 10.17], [2.324, 9.998, 10.57], [2.05, 4.123, 9.187], [6.448, 2.006, 10.986], [7.903, 8.714, 10.861], [2.895, 8.067, 10.281], [10.02, 8.623, 10.729], [5.709, 5.579, 11.914], [7.464, 6.628, 11.406], [8.339, -5.376, 13.362], [7.873, 0.304, 11.237], [4.758, 1.622, 11.918], [1.568, 1.127, 11.134], [9.557, 10.577, 11.196], [5.966, 10.897, 12.556], [0.753, 5.028, 11.767], [1.89, 3.41, 11.163], [9.467, 6.806, 11.497], [3.13, 5.19, 11.51], [3.386, 7.028, 13.067], [0.942, 8.794, 11.889], [1.836, 6.778, 11.597], [0.809, 6.931, 13.609], [3.195, 2.983, 12.905], [8.25, 12.194, 13.058], [6.827, 7.912, 13.07], [6.673, -3.362, 13.83], [3.31, 7.585, 13.853], [2.75, 2.744, 13.738], [9.181, 12.498, 13.227], [0.979, 6.173, 14.204], [2.529, 4.83, 15.082], [7.716, -5.26, 14.111], [3.327, -0.243, 13.169], [5.557, 6.19, 15.067], [0.756, 9.069, 12.804], [-0.1, 7.301, 13.749], [1.248, 1.084, 12.069], [5.525, 5.148, 11.022], [7.725, 12.222, 13.867], [5.803, 3.065, 13.891], [7.671, 8.334, 13.421], [9.559, 8.892, 13.728], [5.681, 10.043, 12.908], [0.273, 2.467, 13.296], [8.281, -6.317, 13.133]], "held_atoms": [0, 1, 2, 3, 4, 5, 6, 7, 8, 9, 10, 11, 12, 13, 14, 15, 16, 17, 18, 19, 20, 21, 22, 23, 24, 25, 26, 27, 28, 29, 30, 31, 32, 33, 34, 35, 36, 37, 38, 39, 40, 41, 42, 43, 44, 45, 46, 47, 48], "kicked_atoms": [63, 102, 105], "direction_of_the_kick": [0, 0, 1], "moves_of_over_0.2_Å_by_the_end_of_the_trial_at_7.127_eV": {"O 61": [-0.07, -0.06, 0.18], "O 62": [0.07, -0.17, -0.12], "Hf 63": [1.74, -1.11, 4.87], "O 73": [-0.01, -0.21, 0.04], "O 74": [0.14, 0.03, 0.19], "O 78": [0.07, 0.43, 0.39], "O 80": [0.43, 0.09, 0.01], "O 85": [0.1, 0.1, 0.23], "Hf 87": [0.24, 0.09, 0.13], "O 89": [0.23, 0.01, -0.41], "O 90": [1.0, -2.81, 3.98], "O 91": [-0.06, -0.4, 0.0], "Hf 92": [0.22, -0.18, -0.36], "O 93": [1.81, -0.13, -0.32], "O 94": [0.25, -0.35, 0.18], "O 95": [0.34, -0.2, 0.11], "O 96": [0.06, -0.01, 0.36], "H 97": [-0.17, -0.24, -0.24], "H 98": [0.21, -3.6, 2.84], "H 99": [0.13, -0.47, 0.04], "H 100": [0.31, -0.1, 0.05], "H 101": [2.37, 0.15, -0.5], "Cl 102": [2.53, -2.66, 4.12], "H 103": [1.88, 0.38, -0.37], "Cl 104": [0.06, -0.36, -0.11], "Cl 105": [0.99, -0.18, 3.88], "H 106": [-0.08, -0.71, 0.05], "H 107": [1.96, -0.39, 0.19], "H 109": [-0.46, 0.35, 0.82], "H 110": [0.26, 0.29, -0.15], "Cl 111": [1.59, -0.05, 2.62], "H 112": [-0.15, -0.42, 0.74], "Cl 113": [1.38, -1.67, 0.94], "H 114": [0.01, 0.16, 0.29], "Cl 115": [0.29, 0.17, 0.43], "H 116": [0.03, 0.57, 0.96]}}, "run_times": ["r²SCAN relaxation in VASP (117 atoms): 564 s on 32 vCPUs (Intel Xeon).", "single point in VASP (r²SCAN), 9 runs (111 to 117 atoms): 51 to 1,289 s each on 32 vCPUs (AMD EPYC, Intel Xeon).", "single points of a free atom or molecule in VASP, in several spin states (r²SCAN), 6 runs (3 to 6 atoms): 234 to 533 s each on 16 vCPUs (AMD EPYC, Intel Xeon).", "a leg of a r²SCAN trajectory in VASP, 19 runs (117 atoms): 211 to 4,924 s each on 32 vCPUs (AMD EPYC, Intel Xeon).", "single points in VASP (r²SCAN, r²SCAN+rVV10, PBEsol, RPBE), 2 runs (114 to 117 atoms): 176 to 556 s each on 32 vCPUs (AMD EPYC, Intel Xeon).", "single points of a free atom or molecule in VASP, in several spin states (r²SCAN, r²SCAN+rVV10, PBEsol, RPBE) (3 atoms): 677 s on 16 vCPUs (AMD EPYC).", "r²SCAN single point in VASP, with Bader's charges by critic2 (117 atoms): 220 s on 32 vCPUs (Intel Xeon).", "single points in VASP (r²SCAN, HSE06), 2 runs (114 to 117 atoms): 899 to 2,352 s each on 32 vCPUs (AMD EPYC).", "single points of a free atom or molecule in VASP, in several spin states (r²SCAN, HSE06) (3 atoms): 1,017 s on 16 vCPUs (AMD EPYC)."]}